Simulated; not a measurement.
{"formula": "K3NaRe2O9", "space_group": "P6_3/mmc", "property": "large polarons", "method": {"name": "r²SCAN, by Fröhlich's model and Feynman's solution of it, from the band masses, the Born charges and the vibrations at Γ", "program": "dft", "known_error": "In our tests on six simple semiconductors and halides, the electrons' coupling lay within 20% of the value that follows from measurements in five (listed by Devreese, arXiv:cond-mat/0004497) and was half of it in CuCl (whose measured phonon we took from memory), and holes, edges of d or f bands and compounds of Pb, Bi or Po weren't tested."}, "notes": ["Spin–orbit coupling is left out. Where an edge is made of the levels of Re, other than s levels, it can change that carrier's mass severalfold, and the other values change with the mass.", "Masses are in electron masses, at the polar phonons' energy from each band edge, and α is the Fröhlich coupling. The model leaves out short-range forces, which can trap a carrier whatever its α.", "The remaining notes are on the crystal's structure and ground state.", "The gap in r²SCAN is typically 20 to 30% too narrow, by our tests."], "caution": "Some of these results are doubtful; see the notes after them.", "values": {"electron_frohlich_coupling": null, "electron_polaron_binding_meV": null, "electron_polaron_mass_m_e": null, "hole_frohlich_coupling": null, "hole_polaron_binding_meV": null, "hole_polaron_mass_m_e": null, "mean_longitudinal_polar_phonon_meV": null}, "structure": {"cell": {"a": 5.997, "c": 14.309}, "sites": [["K", "2b", 0, 0, 0.25], ["K", "4f", "1/3", "2/3", 0.1155], ["Na", "2a", 0, 0, 0], ["Re", "4f", "1/3", "2/3", 0.6488], ["O", "6h", 0.5298, 0.0596, 0.25], ["O", "12k", 0.1819, 0.3638, 0.5935]], "relaxed_in": "r²SCAN", "starting_structure": "a calculated one from the Materials Project"}, "ground_state": {"method": "r²SCAN", "program": "dft", "energy_above_hull_meV_per_atom": 0, "magnetic_order": "none"}, "notes_on_the_results": {"notes": ["A vibration at Γ is imaginary, at 128i cm⁻¹, so the crystal would distort. That vibration's kinetic energy is 74% O and 25% Re.", "ε∞ is 3.03. What follows is for the undistorted crystal, and leaves out any vibration that stays imaginary with the long wave's own field. By the others, 1/ε∞ − 1/ε₀, as a mean over directions, is 0.213. The longitudinal polar modes that screen most lie between 17 and 114 meV. One mean stands for them only roughly. Of all this, only ε∞ counts as a value.", "Electrons, at Γ: the conductivity mass is 2.3, and α uses ⟨√m⟩² = 2.5, over 2 bands. Summed over the polar modes, α is 6.62, and with a mean phonon of 40 meV the length √(ħ/2mω) is 6.1 Å. The polaron is bound by 306 meV, and its mass is 71. With the band's anisotropy, the coupling is taken to add to the polaron's mass as α = 7.97 would in a round band. The bands' mixing, which is left out, would make the polaron heavier. By direction and band, the masses run from about 1.2 to 6.7 or more, so one mass stands for them only roughly. The polaron's binding and mass are unsure, since so strongly coupled a carrier may well trap itself and hop, which a large polaron's model doesn't describe. None of these numbers for the electrons counts as a value, since the crystal would distort.", "Holes, at Γ: the conductivity mass is 4.3, and α uses ⟨√m⟩² = 6.2, over 2 bands. Summed over the polar modes, α is 10.27, and with a mean phonon of 41 meV the length √(ħ/2mω) is 3.9 Å. The polaron is bound by 573 meV, and its mass is 2100. With the band's anisotropy, the coupling is taken to add to the polaron's mass as α = 13.46 would in a round band. The bands' mixing, which is left out, would make the polaron heavier. By direction and band, the masses run from about 3.0 to 74 or more, so one mass stands for them only roughly. The polaron's binding and mass are unsure, since so strongly coupled a carrier may well trap itself and hop, which a large polaron's model doesn't describe. None of these numbers for the holes counts as a value, since the crystal would distort."]}, "run_times": {"this_property": ["r²SCAN DFPT Γ-point phonons, permittivity and Born charges with their ground state (30 atoms, 50 k-points, further k-points of its own for the field's response): 2.2 min on 16 vCPUs (Intel Xeon).", "r²SCAN single point with band energies (30 atoms, 32 k-points, bands at 42 k-points): 14 s on 16 vCPUs (Intel Xeon).", "Together these used 39 vCPU-minutes."]}}